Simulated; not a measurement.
{"formula": "VO(PO4)", "space_group": "C2/m", "property": "band gap", "method": {"name": "HSE06, without phonons or spin–orbit coupling, but for the values that name the coupling", "program": "dft", "known_error": "In our tests on 25 oxides of early transition metals to which it gave 2 to 4 eV, HSE06 missed the measured gap, mostly an edge of absorption, by 0.4 eV on average, and was usually too wide."}, "notes": ["Coordinates of k are in the reciprocal axes of the conventional cell."], "caution": "The crystal's structure or ground state is in some doubt; see the notes after the results.", "values": {"band_gap_eV": 3.35, "gap_type": "indirect", "valence_top_at": "Γ", "conduction_bottom_at": "zone-boundary point k = (0.5, 0.5, −0.5)", "least_direct_gap_eV": 3.63, "least_direct_gap_at": "Γ", "band_gap_with_spin_orbit_eV": 3.35}, "structure": {"cell": {"a": 8.678, "b": 6.184, "c": 6.199, "beta": 105.39}, "sites": [["V", "4i", 0.1841, 0, 0.2204], ["P", "4i", 0.2463, 0, 0.752], ["O", "4i", 0.1221, 0, 0.8909], ["O", "4i", 0.1525, 0, 0.5043], ["O", "4i", 0.3693, 0, 0.2746], ["O", "8j", 0.1457, 0.3004, 0.1953]], "relaxed_in": "r²SCAN+rVV10", "starting_structure": "a calculated one from the Materials Project"}, "ground_state": {"method": "r²SCAN+rVV10", "program": "dft", "energy_above_hull_meV_per_atom": 23, "band_gap_eV": 2.04, "magnetic_order": "none"}, "notes_on_the_results": {"notes": ["Spin–orbit coupling doesn't change the gap in r²SCAN on this structure, and so is taken not to change HSE06's.", "The remaining notes are on the crystal's structure and ground state.", "The crystal lies 23 meV per atom above another structure of this formula, one from the Materials Project in space group P4/n."]}, "run_times": {"this_property": ["HSE06 single point with band energies (14 atoms, 75 k-points, bands at 5 k-points): 20 s on 16 vCPUs (AMD EPYC).", "r²SCAN single point, 2 runs (14 atoms): 9 s (60 k-points) and 18 s (245 k-points) on 4 vCPUs (AMD EPYC).", "r²SCAN single point with band energies (14 atoms, 60 k-points, bands at 115 k-points): 9 s on 16 vCPUs (AMD EPYC).", "r²SCAN single point with band energies (14 atoms, 60 k-points, bands at 12 k-points): 9 s on 4 vCPUs (AMD EPYC).", "r²SCAN+SOC single point with band energies (14 atoms, 60 k-points, with a search for the band edges over many further k-points): 14 s on 16 vCPUs (AMD EPYC).", "Together these used 14 vCPU-minutes.", "Of these, the runs added for a study of the band edges with spin–orbit coupling (methods run: r²SCAN, r²SCAN+SOC) used 8.5 vCPU-minutes.", "A calculation may also rest on runs that weren't added for it."]}}